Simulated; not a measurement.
{"formula": "Ta6NbW2", "space_group": "C2/m", "property": "plasma frequency and Fermi velocity", "method": {"name": "r²SCAN", "program": "The DFT code and BoltzTraP2 26.3.1", "known_error": "In our tests on 28 metals, its plasma frequencies missed the measured ones by 13% in the median and were mostly too high, most of all in the magnets Fe and FeSn, at 1.7 and 2.6 times the measured."}, "notes": ["BoltzTraP2 interpolated the bands from 7168 irreducible k-points. The sums over the Fermi surface are at 300 K, without spin–orbit coupling. The plasma frequency is Drude's, unscreened. All electrons are taken to have one mean free path λ, which isn't calculated. Correlations that make electrons heavier are left out."], "values": {"plasma_frequency_eV": 5.85, "rms_fermi_velocity_1e5_m_per_s": 4.81, "resistivity_times_mean_free_path_1e-16_ohm_m2": 7.33, "lowest_plasma_frequency_eV": 4.75, "highest_plasma_frequency_eV": 7.29, "resistivity_times_mean_free_path_along_best_axis_1e-16_ohm_m2": 4.7, "resistivity_times_mean_free_path_along_worst_axis_1e-16_ohm_m2": 10.9}, "structure": {"cell": {"a": 10.354, "b": 3.256, "c": 9.856, "beta": 108.31}, "sites": [["Ta", "4i", 0.0077, 0, 0.3321], ["Ta", "4i", 0.3292, 0, 0.1147], ["Ta", "4i", 0.3303, 0, 0.4365], ["Nb", "2a", 0, 0, 0], ["W", "4i", 0.3329, 0, 0.7791]], "relaxed_in": "r²SCAN", "starting_structure": "a calculated one from the Alexandria database"}, "ground_state": {"method": "r²SCAN", "program": "dft", "energy_above_hull_meV_per_atom": 12, "magnetic_order": "none"}, "notes_on_the_results": {"notes": ["The plasma frequency is 7.29 eV along b, 5.19 at 5° from the normal to the ab plane and 4.75 at 5° from a, with a root mean square of 5.85. On their own k-mesh, these sums have 0.99 states per eV and atom at the Fermi level.", "The resistivity times λ is 4.70 × 10⁻¹⁶ Ω m² along b, 9.56 at 2° from the normal to the ab plane and 10.9 at 2° from a, with a harmonic mean of 7.33."]}, "run_times": {"this_property": ["r²SCAN single point with band energies, 14 runs (9 atoms, 288 k-points): from 10 s (bands at 132 k-points) to 33 s (bands at 1,433 k-points) on 16 vCPUs (AMD EPYC), summing to 5.3 min.", "BoltzTraP2, band interpolation and Boltzmann transport, 4 runs (9 atoms, 11 bands): from 6 s (132 irreducible k-points) to 44 s (2,737 irreducible k-points) on 4 vCPUs (AMD EPYC), summing to 68 s.", "BoltzTraP2, band interpolation and Boltzmann transport (9 atoms, 11 bands, 7,168 irreducible k-points): 2.6 min on 32 vCPUs (AMD EPYC).", "Together these used 2.9 vCPU-hours."]}}